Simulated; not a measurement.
{"formula": "Mg3OsO6", "space_group": "R-3", "property": "a calculation that gave no result", "of": {"calculation": "magnetocrystalline anisotropy", "settings": {"functional": "r2SCAN", "self-consistent": false}}, "method": {"name": "magnetocrystalline anisotropy, for the crystal as relaxed in r²SCAN", "program": "dft"}, "notes": ["The remaining notes are on the crystal's structure and ground state.", "Without a U, r²SCAN can turn an insulating oxide or halide with moments into a metal.", "The magnetic orders were compared without spin–orbit coupling, which is strong on Os, and can change which is lowest.", "r²SCAN can give a metal moments that are too large, or that the real one lacks, and can choose the wrong order."], "caution": "The crystal's structure or ground state is in some doubt; see the notes after the results.", "structure": {"cell": {"a": 8.583, "c": 10.158}, "sites": [["Mg", "18f", 0.0403, 0.2665, 0.2066], ["Os", "3a", 0, 0, 0], ["Os", "3b", 0, 0, 0.5], ["O", "18f", 0.0213, 0.1864, 0.8839], ["O", "18f", 0.0237, 0.1977, 0.3982]], "relaxed_in": "r²SCAN", "starting_structure": "a calculated one from the Alexandria database"}, "ground_state": {"method": "r²SCAN", "program": "dft", "energy_above_hull_meV_per_atom": 23, "magnetic_order": "ferromagnetic"}, "notes_on_the_results": {"notes": ["The anisotropy is not settled, since the spins' response to spin–orbit coupling could not be solved.", "The remaining notes are on the crystal's structure and ground state.", "The Os ions lie on a symmetry axis and, by a rough count from the net moment, may have their d level partly filled. Uniform strains that split it led to no clearly lower state, but no run started from a Jahn–Teller distortion that alternates from ion to ion. So r²SCAN could have missed a gap that needs such a distortion, or an order of the orbitals or charges."]}, "run_times": {"this_calculation": ["r²SCAN single point with force-theorem magnetic anisotropy, stopped by an error (20 atoms, 6×6×6 k-mesh, spin-polarised): 59 s on 16 vCPUs (Intel Xeon)."]}}